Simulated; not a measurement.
{"formula": "CaYPdAg", "space_group": "F-43m", "property": "Bader charges", "method": {"name": "r²SCAN, with Bader's analysis of the density", "program": "our DFT code", "known_error": "In our tests on over 100 crystals, our DFT code's and VASP's mean charges of an element differed by 0.01 e in the median, and by about 0.3 e at most, in perchlorates, where our DFT code's match a calculation with all the electrons."}, "notes": ["A Bader charge is not an oxidation state: in a salt it's usually smaller, and in an alloy it also counts how the atoms share the space.", "Our own script averages the atoms' charges, and gives any maximum of the density on a bond between two like atoms of a non-metal or metalloid to those atoms.", "Electrons between the atoms, as in an electride, count as an atom's unless the density has a maximum there."], "values": {"mean_charges_e": {"Ca": 1.32, "Y": 1.62, "Pd": -1.67, "Ag": -1.27}, "mean_basin_volumes_Å3": {"Ca": 13.6, "Y": 16.9, "Pd": 30.9, "Ag": 28.9}}, "structure": {"cell": {"a": 7.121}, "sites": [["Ca", "4a", 0, 0, 0], ["Y", "4b", 0.5, 0.5, 0.5], ["Pd", "4c", 0.25, 0.25, 0.25], ["Ag", "4d", 0.75, 0.75, 0.75]], "relaxed_in": "r²SCAN", "starting_structure": "a calculated one from the Alexandria database"}, "ground_state": {"method": "r²SCAN", "program": "our DFT code", "energy_above_hull_meV_per_atom": 94, "magnetic_order": "none"}, "run_times": {"this_property": ["Our DFT code, r²SCAN single point with Bader charges (4 atoms, 13×13×13 k-mesh): 8 s on 4 vCPUs (AMD EPYC)."]}}